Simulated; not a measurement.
{"formula": "NiFeV4O12", "space_group": "C2", "property": "a calculation that gave no result", "of": {"calculation": "a search for hops corrected by DFT", "settings": {"ion": "Fe", "by": "interstitial", "directions": 1}}, "method": {"name": "a search for hops corrected by DFT, for the crystal as relaxed in r²SCAN+U (U = 2.4 eV on Ni, 2.5 eV on Fe and 1 eV on V)", "program": "UPET 0.3.1, and the DFT code"}, "notes": ["The remaining notes are on the crystal's structure and ground state.", "In our tests on oxides, the gap in r²SCAN with a U missed measured ones by 0.5 eV on average, and was about as often too wide as too narrow.", "r²SCAN+U can choose the wrong magnetic order, or give one to a crystal that really has none."], "caution": "Some of these results are doubtful; see the notes after them.", "structure": {"cell": {"a": 9.927, "b": 8.966, "c": 5.78, "beta": 110.76}, "sites": [["Ni", "2a", 0, -0.0004, 0], ["Fe", "2b", 0, 0.1682, 0.5], ["V", "4c", 0.2022, 0.6761, 0.9904], ["V", "4c", 0.2038, 0.4942, 0.4945], ["O", "4c", 0.1143, 0.0039, 0.3844], ["O", "4c", 0.1168, 0.1648, 0.9008], ["O", "4c", 0.1368, 0.5935, 0.6939], ["O", "4c", 0.141, 0.5755, 0.1974], ["O", "4c", 0.1458, 0.8497, 0.9731], ["O", "4c", 0.1467, 0.3208, 0.4738]], "relaxed_in": "r²SCAN+U (U = 2.4 eV on Ni, 2.5 eV on Fe and 1 eV on V)", "starting_structure": "a calculated one from the Materials Project"}, "ground_state": {"method": "r²SCAN+U", "program": "dft", "energy_above_hull_meV_per_atom": 16, "magnetic_order": "ferromagnetic", "kind_of_order_is_decided_in_this_method": false}, "notes_on_the_results": {"notes": ["Those differ slightly, which adds to the error of any difference between the runs, and can by itself fail a check.", "No barrier is given for interstitial Fe, since DFT didn't settle the saddle in 10 steps from the learned potential's structure. The search ran in the learned potential PET-OMat, in a supercell of 54 atoms that repeats every 9.0 Å, with the crystal's lattice held. The interstitial is made by adding Fe²⁺, against a uniform background charge. As the potential relaxes it in this supercell, without DFT, the interstitial can rest in several forms. The lowest turned up only along one of the paths, and is at (0.00, 0.80, 0.50), with 6 O at 2.18 to 2.30 Å, 2 more O at 3.16 Å and 6 V at 3.23 to 3.51 Å. Form A, which is 0.08 eV higher, is at (0.01, 0.37, 0.97), with 4 O at 2.02 to 2.15 Å, 3 more O at 2.40 to 2.85 Å and 3 V at 2.91 to 3.41 Å. Form B, which is 0.11 eV higher, is at (0.01, 0.80, 0.54), with 5 O at 2.05 to 2.22 Å, 1 more O at 2.81 Å and 6 V at 3.07 to 3.51 Å. In r²SCAN+U, form A is the lowest, and form B is 0.45 eV higher and the form that turned up along a path is 0.73 eV higher. Energies are counted from the interstitial's lowest form, and the potential's values, in the same supercell, are in brackets. Those values, all of the potential's other figures below and the lengths of the hops come from structures that the potential relaxed and DFT didn't. The potential's figures are counted from its own lowest form, which it puts 0.08 eV below the one that is lowest in r²SCAN+U. The interstitial's hop calculated in r²SCAN+U is one from form A to form B, of 4.73 Å, with its saddle at 1.95 eV (1.25). DFT's steps broke off before they had settled the saddle at 1.95 eV, so that energy is only the last step's, and is no result. The potential's own energies, on structures that it relaxed and DFT didn't, give 1.25 eV in this supercell. Taken as they stand, DFT's give a path along [101] at 1.95 eV. That figure comes from a run that broke down, so it is no result. As the potential relaxes it, form A has equivalent places 0.4 Å apart, which the search counts as one. No saddle was sought for the step between them, so if the path needs that step, the barrier may be higher. The potential's own figures are also in doubt, since the interstitial's forms shift against each other by 0.26 eV between supercells of 54 and 324 atoms. Within one search, any second potential only recalculates the energies, with no atom moved, and its figures aren't given here.", "The remaining notes are on the crystal's structure and ground state.", "The magnetic order is undecided, since the lowest states are too close to rank with confidence.", "The gap depends on the order: in r²SCAN+U and on the same k-points, another state, with opposed spins and no net moment, has a gap that is 0.06 eV wider."]}, "run_times": {"this_calculation": ["The learned potential PET-OMat, relaxations and nudged elastic bands for an interstitial's hops, then single points of the smaller cell in MACE-MPA-0 (55 atoms, at least 9 paths, minima and saddles relaxed again with 325 atoms): 85 min on 16 vCPUs (AMD EPYC).", "The learned potential PET-OMat, finite-difference Hessian to precondition DFT's steps, 4 runs (55 atoms): 46 to 50 s each on 4 vCPUs (AMD EPYC), summing to 3.2 min.", "r²SCAN+U single point, 6 runs (55 atoms, 1 k-point, spin-polarised, charged cell): 91 s to 2.4 min each on 4 vCPUs (Intel Xeon), summing to 11 min.", "r²SCAN+U single point, 19 runs (55 atoms, 1 k-point, spin-polarised, charged cell): 5.2 to 27 min each on 4 vCPUs (Intel Xeon), summing to 4.1 h.", "Together these used 40 vCPU-hours."]}}